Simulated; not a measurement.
{"material": "A free film of monoclinic (P2₁/c) HfO2 with (011) faces, 3 layers of cations thick, at its crystal's own lattice, bare", "series": ["A free film of monoclinic (P2₁/c) HfO2 with (011) faces, at its crystal's own lattice, bare. What changes is the thickness.", "A free film of a compound in the phase monoclinic (P2₁/c) with (011) faces, 3 layers of cations thick, at its crystal's own lattice, bare. What changes is the compound.", "A free film of HfO2 with faces that come from the fluorite cube's {110}, 3 layers of cations thick, at its crystal's own lattice, bare. What changes is the phase and its face."], "method": "Plane-wave PAW DFT in VASP 6.6.1, with static nuclei and a 600 eV cutoff, on a neutral periodic film of Hf6O12 with 14 Å of vacuum and a dipole correction. It was cut from the crystal's r²SCAN+rVV10 structure (indexed on a cell of 5.087, 5.183 and 5.249 Å at 90.0°, 99.3° and 90.0°), with a face of 5.087 × 7.377 Å at 83.4°. Energies are on a 3×1 k-mesh that is shifted off Γ. Levels are on a 2×2 one with Γ, which can miss a band's edge, and so are HSE06's energies, as differences from r²SCAN+rVV10's. One-shot HSE06 is HSE06's energy and levels on r²SCAN+rVV10's orbitals, without self-consistency. There is no vibrational energy, substrate or electrode. The learned potential PET-MAD, with an electrostatic term of ours, relaxed 474 arrangements of a face on 1 cut between the layers of cations, with the inside held, and then 10 whole films. It also relaxed 1 start made from the forms that like films take at another thickness or strain, in a smaller cell or in a like compound. With steps from PET-MAD, r²SCAN+rVV10 relaxed 1 structure. No larger cell was searched, and no other phase unless this film or a like one fell into it. Every atom was free, with no symmetry. The other functionals' values are single points on that structure and on its crystal's. By our own marks, a film keeps its phase if at most a twentieth of its middle layers' bonds break, as few are new, and as vectors they lie within 0.42 Å of the crystal's on average. A bond that moves by over 1.2 Å counts as broken.", "known_errors": ["r²SCAN+rVV10's bare surface energies, as means over Wulff shapes, against 17 measured on oxides, nearly all by calorimetry on powders: 28% off on average (our mark is 25%), and 7 are too large in size; the changes between them are 79% off (mark 50%), and 37 of 49 go the right way. This missed our marks. The measurements disagree too: monoclinic ZrO2 has 3.45 J/m² by its heat of solution (Radha et al., 2009), and 1.93 by that of adsorbing water (Drazin and Castro, 2015).", "r²SCAN+rVV10's shifts of the outer atoms, against 18 from diffraction on TiO2, Al2O3, MgO and ZnO: 64% off on average (our mark is 40%), and 12 are too large in size; 16 of 18 have the right sign. This missed our marks.", "The crystals' ionisation energies in HSE06, one-shot or self-consistent, against 9 from photoemission on oxides and GaN: 7% off on average (our mark is 10%), and 3 are too large in size; the changes between them are 71% off (mark 50%), and 24 of 27 go the right way. This missed our marks.", "A search with twice the effort, from another seed, found a lower form, by over 0.02 J/m², in 0 of 40 bare films that keep their phase. The largest gain was 0.00 J/m², or 0% of their mean surface energy.", "The records give the forms so found, but a film with no such start may have missed as much.", "In PBEsol, Quantum ESPRESSO's energies for each area differ from VASP's by 1.1% on average, in 82 of our bare films.", "On average over the 348 of our bare HfO2 films that had both, one-shot HSE06 differs from self-consistent HSE06 by 0.3% in the energy for each area, +0.05 eV (+0.6%) in the ionisation energy and +0.13 eV (+2.5%) in the gap.", "Another code, our DFT code, with its own PAW files, puts the polar, antipolar and tetragonal crystals' r²SCAN+rVV10 energies over the monoclinic's within 2.1 meV per cation of VASP's, and within 3.5%."], "thickness_at_the_crystal's_density_nm": 0.55, "r²SCAN+rVV10_phase": "Of the 17 bonds that its middle has as cut, it has broken 0, and it has made 0 new. As vectors they lie 0.30 Å from the crystal's. The coordination there is 5.7. So it keeps its phase.", "energies": {"about": "The film's energy over that of its crystal, for the area of its two faces, so it's their mean.", "surface_energy_J_per_m2": {"r²SCAN+rVV10": 2.092, "r²SCAN": 1.857, "PBEsol": 1.741, "LDA": 1.994, "one-shot HSE06": 1.706, "HSE06": 1.701, "spread_as_percent_of_the_main_value": 19}, "the_compound's_usual_phase": "monoclinic (P2₁/c)", "the_film's_energy_over_that_phase's_crystal_meV_per_cation": {"r²SCAN+rVV10": 1622.4, "r²SCAN": 1439.7, "PBEsol": 1350.4, "LDA": 1546.2, "one-shot HSE06": 1323.2, "HSE06": 1319.3}}, "r²SCAN+rVV10_stress": {"about": "The film's stress beyond its crystal's, as the mean of its two faces. It's positive where a face would shrink, and x is along the cell's first axis.", "surface_stress_N_per_m": {"xx": -0.48, "yy": 4.42, "xy": 0.45}}, "levels_eV": {"the_top's_vacuum_over_the_bottom's": {"r²SCAN+rVV10": 0.65, "r²SCAN": 0.66, "PBEsol": 0.6, "LDA": 0.6, "HSE06": 0.7}, "about_the_edges": "Against the vacuum beside each face. The film's own edges are its last filled and first empty levels, wherever in the film they lie. The crystal's edges are those of the bulk, placed by the mean potential at the middle layers' cations, so they leave out surface states and confinement.", "the_film's_own_edges": {"r²SCAN+rVV10": {"top": {"ionisation_energy": 7.16, "electron_affinity": 3.21}, "bottom": {"ionisation_energy": 6.51, "electron_affinity": 2.56}, "gap": 3.95}, "one-shot HSE06": {"top": {"ionisation_energy": 7.93, "electron_affinity": 2.87}, "bottom": {"ionisation_energy": 7.28, "electron_affinity": 2.22}, "gap": 5.06}, "HSE06": {"top": {"ionisation_energy": 7.91, "electron_affinity": 2.99}, "bottom": {"ionisation_energy": 7.21, "electron_affinity": 2.29}, "gap": 4.92}}, "the_crystal's_edges": {"r²SCAN+rVV10": {"top": {"ionisation_energy": 7.2, "electron_affinity": 2.65}, "bottom": {"ionisation_energy": 6.55, "electron_affinity": 2.0}, "gap": 4.56}, "one-shot HSE06": {"top": {"ionisation_energy": 7.94, "electron_affinity": 2.19}, "bottom": {"ionisation_energy": 7.29, "electron_affinity": 1.53}, "gap": 5.75}, "HSE06": {"top": {"ionisation_energy": 7.93, "electron_affinity": 2.27}, "bottom": {"ionisation_energy": 7.23, "electron_affinity": 1.57}, "gap": 5.65}}}, "r²SCAN+rVV10_structure": {"about": "Coordinations are Hoppe's effective ones, with their weighted bond lengths. An anion's charge is Bader's, with its hydrogens'. A face's anions are those down to 1.2 Å under its outer layer of cations.", "space_group_within_0.05_A": "P1", "its_cut_leaves_two_like_faces": false, "the_crystal": {"coordination": 6.8, "bond_A": 2.125, "bader_charge_e": 2.65, "anions": ["4 O on 3 cations at 2.08 Å, -1.30 e", "4 O on 4 cations at 2.19 Å, -1.35 e"]}, "layers_of_cations_from_the_top": {"coordination": [5.1, 5.7, 4.6], "bond_A": [2.06, 2.089, 2.047], "bader_charge_e": [2.59, 2.61, 2.56]}, "spacings_between_them_A": [1.408, 2.046], "their_changes_from_the_crystal's_percent": [-7.6, -4.4], "each_face's_anions_and_any_foreign_ones_inside": {"top": ["2 O on 2 cations at 1.98 Å, -1.24 e", "3 O on 3 cations at 2.11 Å, -1.32 e"], "bottom": ["2 O on 2 cations at 1.98 Å, -1.25 e", "2 O on 3 cations at 2.16 Å, -1.33 e"]}, "cell_A": [[5.087, 0.0, 0.0], [0.849, 7.328, 0.0], [0.0, 0.0, 19.5]], "fractional_positions": {"O": "0.9770 0.6358 0.6415; 0.5047 0.9833 0.6219; 0.9847 0.1500 0.6004; 0.4720 0.3692 0.5706; 0.6689 0.6631 0.5410; 0.1693 0.8466 0.5172; 0.0529 0.4066 0.5074; 0.6818 0.9999 0.4938; 0.1903 0.1308 0.4426; 0.5746 0.4522 0.4255; 0.0652 0.6462 0.4065; 0.8372 0.1401 0.3585", "Hf": "0.8400 0.4304 0.5938; 0.8446 0.8711 0.5905; 0.3317 0.1237 0.5441; 0.3460 0.5841 0.4957; 0.9526 0.9364 0.4237; 0.9405 0.3648 0.4064"}}, "run_times": ["a crystal's r²SCAN+rVV10 relaxation in VASP, with steps from PET-MAD, 3 runs (12 to 24 atoms): 415 to 482 s each on 16 vCPUs (AMD EPYC).", "a search of the faces with the learned potential PET-MAD, 2 runs (18 atoms): 103 to 160 s each on 16 vCPUs (AMD EPYC, Intel Xeon).", "a film's r²SCAN+rVV10 relaxation in VASP, with steps from PET-MAD (18 atoms): 261 s on 8 vCPUs (AMD EPYC).", "relaxations with the learned potential PET-MAD (18 atoms): 28 s on 8 vCPUs (AMD EPYC).", "a film's single points in VASP, in r²SCAN+rVV10, r²SCAN, PBEsol and the LDA, with Bader's charges by critic2 (18 atoms): 392 s on 8 vCPUs (AMD EPYC).", "a film's one-shot HSE06 single point in VASP, after one in r²SCAN+rVV10 (18 atoms): 138 s on 16 vCPUs (AMD EPYC).", "a film's HSE06 single point in VASP, after one in r²SCAN+rVV10 (18 atoms): 709 s on 16 vCPUs (AMD EPYC).", "a crystal's single points in VASP, in r²SCAN+rVV10, r²SCAN, PBEsol and the LDA, with Bader's charges by critic2 (12 atoms): 224 s on 8 vCPUs (AMD EPYC).", "a crystal's one-shot HSE06 single point in VASP, after one in r²SCAN+rVV10, 2 runs (12 atoms): 135 to 172 s each on 8 vCPUs (AMD EPYC).", "a crystal's HSE06 single point in VASP, after one in r²SCAN+rVV10, 2 runs (12 atoms): 583 to 598 s each on 32 vCPUs (AMD EPYC).", "a crystal's single points in VASP, in r²SCAN+rVV10, r²SCAN, PBEsol and the LDA, with Bader's charges by critic2 (12 atoms): 176 s on 16 vCPUs (AMD EPYC).", "a crystal's r²SCAN+rVV10 relaxation in VASP, with steps from PET-MAD, 6 runs (12 atoms): 264 to 519 s each on 8 vCPUs (AMD EPYC)."]}